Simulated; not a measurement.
{"formula": "NaBaTiNbO6", "space_group": "F-43m", "property": "refractive index and optical absorption", "method": {"name": "r²SCAN by independent particles, moved to HSE06's gap, without excitons, local fields, phonons or spin–orbit coupling", "program": "dft", "known_error": "In our tests on 54 crystals with direct gaps over 1.2 eV, it missed the refractive index measured below the gap by 3% on average, while Abbe numbers were about a quarter too high, and absorption near the edge was often only half the measured."}, "notes": ["The onsets share the error of HSE06's gap. In our tests on 25 oxides of early transition metals to which it gave 2 to 4 eV, HSE06 missed the measured gap, mostly an edge of absorption, by 0.4 eV on average, and was usually too wide.", "The remaining notes are on the crystal's structure and ground state.", "The gap in r²SCAN is typically 20 to 30% too narrow, by our tests."], "structure": {"cell": {"a": 7.941}, "sites": [["Na", "4a", 0, 0, 0], ["Ba", "4b", 0.5, 0.5, 0.5], ["Ti", "4c", 0.25, 0.25, 0.25], ["Nb", "4d", 0.75, 0.75, 0.75], ["O", "24g", 0.0012, 0.25, 0.25]], "relaxed_in": "r²SCAN", "starting_structure": "a calculated one from the Materials Project"}, "values": {"refractive_index_at_long_wavelengths": 2.26, "electronic_permittivity": 5.09, "refractive_index_at_589_nm": 2.36, "abbe_number": 15, "onset_of_direct_absorption_at_1_per_μm_eV": 3.51, "onset_above_band_gap_eV": 0.45, "onset_of_direct_absorption_at_10_per_μm_eV": 3.8, "direct_absorption_at_589_nm_per_μm": 0, "efficiency_of_an_ideal_solar_cell_0.5_μm_thick_by_direct_absorption_percent": 1.7}, "ground_state": {"method": "r²SCAN", "program": "dft", "energy_above_hull_meV_per_atom": 25, "magnetic_order": "none"}, "notes_on_the_results": {"notes": ["Every transition is moved up by 0.98 eV, which makes the least direct gap 3.05 eV, as in HSE06. That is also its band gap.", "The transition across r²SCAN's least direct gap, at Γ, is weak: its Kane energy 2|p|²/m is 0.02 eV, as a mean over polarisations. Several states lie at each end, and the Kane energy is summed over those at one end. The first transition at that point whose mean Kane energy is 1 eV or more lies 0.49 eV higher.", "Direct absorption that is under 1 per μm, but can still matter in a thick piece, begins at the least direct gap of 3.05 eV.", "Up to 10 eV, the mean ε₂, smoothed by 0.1 eV, has peaks of 8.1 at 6.0 eV and 4.2 at 8.4 eV.", "Sunlight (AM1.5G) offers 1.6 mA/cm² above the band gap of 3.05 eV, of which a film 500 nm thick on a mirror, with no reflection at its front, absorbs 0.7. With only the radiative loss of a perfect absorber with that gap, a film's efficiency would be 1.7%."]}, "run_times": {"this_property": ["HSE06 single point (10 atoms, 4×4×4 k-mesh): 8 s on 16 vCPUs (Intel Xeon).", "r²SCAN single point with independent-particle optics (10 atoms, 5×5×5 k-mesh, 84 bands, k·p interpolation between the k-points): 29 s on 4 vCPUs (Intel Xeon).", "r²SCAN single point with independent-particle optics (10 atoms, 5×5×5 k-mesh, 1 k-point for the optics, 30 empty bands): 11 s on 4 vCPUs (Intel Xeon).", "Together these used 4.8 vCPU-minutes."]}}